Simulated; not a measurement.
{"formula": "Ga4GeSb2Te", "space_group": "I-42m", "property": "second-order optical susceptibility", "method": {"name": "r²SCAN perturbation theory to third order, for the electrons at low frequency with the ions held, on the structure from r²SCAN+rVV10", "program": "The DFT code, with our own scripts for the figures over directions", "known_error": "The error of these figures isn't known, since our tests against measurement counted no such run."}, "notes": ["The response has local fields but no excitons, and keeps r²SCAN's own gap, which is about 0.6 eV on its k-mesh, though a mesh can miss the band edges.", "A direction in square brackets is a lattice vector's.", "If spin–orbit coupling, which this response leaves out, makes the real gap narrower than r²SCAN's is without it, the electrons' response is probably larger, and if it closes or inverts the gap these values don't hold.", "The remaining notes are on the crystal's structure and ground state.", "The ground state's two gaps alone don't show whether spin–orbit coupling has inverted the bands.", "Without spin–orbit coupling, a narrow gap in r²SCAN+rVV10 of a compound of Sb, Te, Hg or Tl can be too wide as well as too narrow.", "With spin–orbit coupling a gap in r²SCAN+rVV10 is usually too narrow, unless the bands are inverted, so it needn't be nearer the real one than the gap without."], "caution": "Some of these results are doubtful; see the notes after them.", "values": {"powder_d_pm_per_V": null, "largest_d_with_pump_and_harmonic_polarised_alike_pm_per_V": null}, "structure": {"cell": {"a": 6.023, "c": 12.047}, "sites": [["Ga", "8i", 0.228, 0.228, 0.1222], ["Ge", "2a", 0, 0, 0], ["Sb", "4d", 0, 0.5, 0.25], ["Te", "2b", 0, 0, 0.5]], "relaxed_in": "r²SCAN+rVV10", "starting_structure": "a calculated one, made by putting other elements into a structure from the Materials Project or the Crystallography Open Database and relaxing it with the learned potential PET-OMat"}, "ground_state": {"method": "r²SCAN+rVV10", "program": "dft", "energy_above_hull_meV_per_atom": 5, "magnetic_order": "none"}, "notes_on_the_results": {"notes": ["This run failed a check, so its figures are only in these notes, as calculated, and aren't given as values. In r²SCAN+rVV10 the least direct gap is only 0.56 eV, which is too small for us to rely on a response of third order.", "d = χ⁽²⁾/2 in pm/V, with x, y and z along a, b and c: d₁₄ = −317, and symmetry gives the rest.", "Kurtz and Perry's root mean square over orientations, as for a powder, is 268 pm/V. With the pump and its harmonic polarised alike, d reaches 366 pm/V, along [221].", "The electrons' refractive index at low frequency is 3.824 for light polarised across c and 3.797 along it. Miller's ratio, the powder's d over the cube of the mean susceptibility of 13.6, is 0.107 pm/V.", "The k-points, the basis and the real-space grids leave an error of up to about 18% of the largest entry of χ⁽²⁾. That is the program's own bound, whose part from the k-points was 2 to 25 times the true error in our tests."]}, "run_times": {"this_property": ["r²SCAN DFPT Raman tensors and χ⁽²⁾ with their ground state, 2 runs (8 atoms, 2,016-point k-mesh for the field's response in a reduced basis): 56 min (4×4×4 k-mesh) and 67 min (5×5×5 k-mesh) on 32 vCPUs."]}}